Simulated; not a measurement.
{"formula": "CaMg2Al", "space_group": "Cmcm", "property": "electric field gradients and quadrupole couplings", "method": {"name": "r²SCAN", "program": "dft", "known_error": "In our tests on 74 crystals, 83 quadrupole couplings of various elements lay typically 10% from the measured ones, and within 25% four times in five, though small ones can be far off."}, "notes": ["The gradients are for atoms at rest. Vzz is the tensor's principal value of largest size. A coupling is the size of eQVzz/h, for the isotope's tabulated quadrupole moment Q (Stone, IAEA, INDC(NDS)-0833, 2021)."], "caution": "Some of these results are doubtful; see the notes after them.", "structure": {"cell": {"a": 4.611, "b": 11.119, "c": 7.866}, "sites": [["Ca", "4c", 0, 0.0716, 0.25], ["Mg", "8f", 0, 0.3589, 0.0564], ["Al", "4c", 0, 0.7838, 0.25]], "relaxed_in": "r²SCAN", "starting_structure": "a calculated one from the Alexandria database"}, "values": {"sites": {"Ca": {"Vzz_1e21_V_per_m2": 1.98, "asymmetry": 0.83, "isotope": "43Ca", "quadrupole_coupling_size_MHz": 1.95, "highest_NQR_line_MHz": 0.387}, "Mg": {"Vzz_1e21_V_per_m2": 0.42, "asymmetry": 0.79, "isotope": "25Mg", "quadrupole_coupling_size_MHz": 2.0, "highest_NQR_line_MHz": 0.548}, "Al": {"Vzz_1e21_V_per_m2": 0.92, "asymmetry": 0.79, "Vzz_axis": "along c", "isotope": "27Al", "quadrupole_coupling_size_MHz": 3.26, "highest_NQR_line_MHz": 0.892}}}, "ground_state": {"method": "r²SCAN", "program": "dft", "energy_above_hull_meV_per_atom": 41, "magnetic_order": "none"}, "notes_on_the_results": {"notes": ["By Löwdin's projections, Al's p orbital along the axis of Vzz holds 1.15 electrons, and the two across it 1.20 each on average. These counts move charge from anions to cations, so they compare only between sites with like neighbours, and to about 0.03 electron. In our tests an imbalance of under 0.2 electron followed the gradient poorly.", "At Ca and Mg, a coarser mesh of k-points may change the gradient by up to a quarter, or by 0.04 × 10²¹ V/m² where it is small.", "Where the asymmetry is near 1, Vzz's sign and axis say little."]}, "run_times": {"this_property": ["r²SCAN single point with electric field gradients, 2 runs (8 atoms): 8 s (960 k-points) and 13 s (2,160 k-points) on 16 vCPUs (AMD EPYC).", "r²SCAN single point (8 atoms, 480 k-points): 21 s on 4 vCPUs (AMD EPYC).", "Together these used 7.0 vCPU-minutes."]}}